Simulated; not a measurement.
{"formula": "Ba2SrUO6", "space_group": "P2_1/c", "property": "refractive index and optical absorption", "method": {"name": "r²SCAN by independent particles, moved to HSE06's gap, without excitons, local fields, phonons or spin–orbit coupling", "program": "dft", "known_error": "In our tests on 54 crystals with direct gaps over 1.2 eV, it missed the refractive index measured below the gap by 3% on average, while Abbe numbers were about a quarter too high, and absorption near the edge was often only half the measured."}, "notes": ["The onsets share the error of HSE06's gap. In our three tests on gaps that end in an empty f level, HSE06 without spin–orbit coupling lay 0 to 1.1 eV above the measured optical gap.", "Coordinates of k are in the reciprocal axes of the conventional cell.", "The remaining notes are on the crystal's structure and ground state.", "Where empty 5f levels set the gap, that in r²SCAN can be far narrower than a hybrid functional's, and we haven't tested it against measurement.", "With spin–orbit coupling a gap in r²SCAN is usually too narrow, so it needn't be nearer the real one than the gap without."], "caution": "Some of these results are doubtful; see the notes after them.", "structure": {"cell": {"a": 6.254, "b": 6.301, "c": 10.81, "beta": 125.09}, "sites": [["Ba", "4e", 0.2578, 0.0336, 0.7491], ["Sr", "2a", 0, 0, 0], ["U", "2d", 0.5, 0, 0.5], ["O", "4e", 0.1845, 0.0302, 0.2732], ["O", "4e", 0.2782, 0.6914, 0.043], ["O", "4e", 0.3634, 0.2343, 0.0524]], "relaxed_in": "r²SCAN", "starting_structure": "a calculated one from the Materials Project"}, "values": {"refractive_index_at_long_wavelengths": 1.93, "electronic_permittivity": 3.71, "refractive_index_at_589_nm": 1.96, "refractive_index_at_589_nm_by_polarisation": {"at 48° from c": 1.96, "along b": 1.96, "at 13° from a": 1.97}, "birefringence_at_long_wavelengths": 0.017, "birefringence_at_589_nm": 0.018, "abbe_number": 36, "onset_of_direct_absorption_at_1_per_μm_eV": 4.77, "onset_above_band_gap_eV": 0.61, "onset_of_direct_absorption_at_10_per_μm_eV": 5.19, "direct_absorption_at_589_nm_per_μm": 0, "efficiency_of_an_ideal_solar_cell_0.5_μm_thick_by_direct_absorption_percent": 0.0}, "ground_state": {"method": "r²SCAN", "program": "dft", "energy_above_hull_meV_per_atom": 0, "magnetic_order": "none"}, "notes_on_the_results": {"notes": ["Every transition is moved up by 1.67 eV, which makes the least direct gap 4.20 eV, as in HSE06. The band gap in HSE06 is 4.17 eV, and without phonons nothing is absorbed between the two.", "The transition across r²SCAN's least direct gap, at the zone-boundary point k = (0.5, 0.5, −0.5), is forbidden or nearly so: its Kane energy 2|p|²/m is under 0.01 eV. No transition at that point up to 3.0 eV higher has a mean Kane energy of 1 eV.", "Direct absorption that is under 1 per μm, but can still matter in a thick piece, begins at the least direct gap of 4.20 eV.", "Some polarisation reaches 1 per μm at 4.74 eV, and at 4.87 eV all of them do, a spread of 0.13 eV. The first polarisation lies at 6° from c and the last at 60° from c, 66° apart. In between, the strongest absorption falls back to 2.0 per μm, at 4.84 eV.", "Up to 11 eV, the mean ε₂, smoothed, has peaks of 3.7 at 5.7 eV, 2.2 at 6.7 eV, 5.0 at 7.7 eV and 5.7 at 9.2 eV.", "With an empty 5f shell, the real absorption can begin far under HSE06's gap. UO₃'s begins about 1 eV under it (Wei et al., Chem. Sci. 16, 6744, 2025), and uranyl salts absorb from 2.5 eV (Skrodzki et al., Sci. Rep. 8, 11629, 2018), though our HSE06 gives UO₂F₂ a gap of 5.0 eV. If p, d or f levels of uranium form a band edge, spin–orbit coupling mixes them, which can brighten a weak or forbidden transition, though not one that parity forbids, and can shrink the spread between polarisations. r²SCAN misplaces the f levels of uranium, so the transitions from or to them are unreliable.", "Spin–orbit coupling, which is left out, narrows the least direct gap by 0.36 eV, and may move the onsets by as much."]}, "run_times": {"this_property": ["HSE06 single point with band energies (20 atoms, 36 k-points, bands at 7 k-points): 1.7 min on 16 vCPUs (AMD EPYC 9R05).", "r²SCAN single point with independent-particle optics, 2 runs (20 atoms, 60 k-points): 47 s (1 k-point for the optics, 89 empty bands) and 14 min (124 empty bands) on 4 vCPUs (AMD EPYC).", "Together these used 84 vCPU-minutes."]}}